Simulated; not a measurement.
{"formula": "AuInGa2", "space_group": "R3m", "property": "electric field gradients and quadrupole couplings", "method": {"name": "r²SCAN", "program": "dft", "known_error": "These runs use's own PAW data, which differ from the ground state's."}, "notes": ["The gradients are for atoms at rest. Vzz is the tensor's principal value of largest size. A coupling is the size of eQVzz/h, for the isotope's tabulated quadrupole moment Q (Stone, IAEA, INDC(NDS)-0833, 2021). A site's number counts its element's sites in the structure's order.", "Spin–orbit coupling is left out, which can move the gradients at and beside Au and In. In our tests it moved some heavy elements' by next to nothing, and Bi's in Bi₂Se₃ by over half."], "caution": "Some of these results are doubtful; see the notes after them.", "values": {"sites": {"Au": {"Vzz_1e21_V_per_m2": 12.9, "asymmetry": 0.0, "Vzz_axis": "along c (towards a neighbouring In)", "isotope": "197Au", "quadrupole_coupling_size_MHz": 171, "highest_NQR_line_MHz": 85.4}, "In": {"Vzz_1e21_V_per_m2": -2.49, "asymmetry": 0.0, "isotope": "115In", "quadrupole_coupling_size_MHz": 46.4, "highest_NQR_line_MHz": 7.74}, "Ga1": {"Vzz_1e21_V_per_m2": 4.6, "asymmetry": 0.0, "isotope": "69Ga", "quadrupole_coupling_size_MHz": 19.0, "highest_NQR_line_MHz": 9.5}, "Ga2": {"Vzz_1e21_V_per_m2": 5.2, "asymmetry": 0.0, "isotope": "69Ga", "quadrupole_coupling_size_MHz": 21.5, "highest_NQR_line_MHz": 10.7}}}, "structure": {"cell": {"a": 4.289, "c": 15.953}, "sites": [["Au", "3a", 0, 0, 0], ["In", "3a", 0, 0, 0.178], ["Ga", "3a", 0, 0, 0.3955], ["Ga", "3a", 0, 0, 0.6033]], "relaxed_in": "r²SCAN", "starting_structure": "a calculated one from the Alexandria database"}, "ground_state": {"method": "r²SCAN", "program": "dft", "energy_above_hull_meV_per_atom": 134, "magnetic_order": "none"}, "notes_on_the_results": {"notes": ["By Löwdin's projections in the DFT code, Au's d orbitals hold 9.55 electrons, and dxy + dx²−y² − (dxz + dyz)/2 − dz² is −0.04, with z along the axis of Vzz. These counts move charge from anions to cations, so they compare only between sites with like neighbours, and to about 0.03 electron. A positive imbalance makes Vzz more positive, but uneven p orbitals, which aren't counted, often outweigh it.", "The gradient at Au is less sure than the known error says. Those of linear gold(I) were 11 to 38% too small, and those of square-planar gold(III) up to 1.9 mm/s off, most of all where the measured one is near zero.", "At In, Ga1 and Ga2, a coarser mesh of k-points may change the gradient by up to a quarter, or by 0.04 × 10²¹ V/m² where it is small."]}, "run_times": {"this_property": ["r²SCAN single point with electric field gradients (4 atoms, 16,000 k-points): 3.4 min on 4 vCPUs (Intel Xeon).", "r²SCAN single point with electric field gradients on a coarser k-mesh as a check (4 atoms, 5,400 k-points): 43 s on 4 vCPUs (Intel Xeon).", "r²SCAN single point (4 atoms, 2,560 k-points): 51 s on 4 vCPUs (Intel Xeon).", "Together these used 20 vCPU-minutes."]}}